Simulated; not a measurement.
{"formula": "RaCo2(PO4)2", "space_group": "R-3", "property": "relaxed structure and formation energy", "method": {"name": "r²SCAN+U (U = 2.3 eV on Co)", "program": "dft", "known_error": "On oxides and halides with a U in our tests, it missed measured formation enthalpies by 0.03 eV per atom and volumes by 1% on average."}, "notes": ["DFT took every step of the relaxation. No distortion of lower symmetry was looked for, except any that an order of spins or orbitals brings, so the crystal may be unstable against one.", "The values with spin–orbit coupling rest on a further run, with no atom moved and the spins started along c. All the others leave it out.", "The hull is built from a list of measured and predicted phases of these elements, in the same method. Most of those were relaxed by a learned potential and then loosely by DFT, which in a few left the potential's cell as it was.", "The energies of the metals with a U, and of O₂, F₂ and Cl₂, each have a shift that is fitted to measured formation enthalpies.", "A label such as O1 counts that element's sites, in the structure's order.", "The formation energy is relative to bcc Ra, Co's fitted energy, black P (measured enthalpies usually start from red P or else from white P, which lies higher) and O₂'s fitted energy.", "Nearly all the compounds of Ra from which the hull is built are copies of like elements' compounds, so a missing competing phase is likelier than usual.", "Radium has no stable isotope, so this crystal is radioactive.", "In our tests on oxides, the gap in r²SCAN with a U missed measured ones by 0.5 eV on average, and was about as often too wide as too narrow.", "r²SCAN+U can choose the wrong magnetic order, or give one to a crystal that really has none."], "caution": "Some of these results are doubtful; see the notes after them.", "values": {"formation_energy_eV_per_atom": -2.451, "energy_above_hull_meV_per_atom": 0, "band_gap_eV": 2.87, "gap_is_direct": false, "least_direct_gap_eV": 3.16, "density_g_per_cm3": 5.39, "volume_Å3_per_atom": 12.65, "magnetic_order": "ferromagnetic", "kind_of_order_is_decided_in_this_method": false, "net_moment_μB_per_formula_unit": 6.0, "formation_energy_with_spin_orbit_eV_per_atom": -2.449, "band_gap_with_spin_orbit_eV": 2.87, "dimensions_of_bonding": 3, "is_polar": false, "nearest_neighbours_Å": {"P–O": 1.52, "Co–O": 2.08, "Ra–O": 2.91}, "neighbours": {"Ra": "12 O (6 at 2.91 and 6 at 3.24 Å)", "Co": "6 O (3 at 2.08 and 3 at 2.11 Å) [CoO₆ octahedron, angles 86 to 96°]", "P": "4 O (1 at 1.52 and 3 at 1.56 Å)", "O1": "1 P at 1.52 Å and 3 Ra at 2.91 Å", "O2": "1 P at 1.56 Å, 2 Co at 2.08 and 2.11 Å and 1 Ra at 3.24 Å"}, "shortest_distances_of_other_pairs_Å": {"Co–Co": 2.82, "Ra–P": 3.62}, "lowest_mixture_of_other_formulas": [{"formula": "Co3(PO4)2", "space_group": "P2_1/c", "share_of_atoms": 0.5, "formation_energy_eV_per_atom": -2.041, "structure_is_from": "the Materials Project"}, {"formula": "Ra2Co(PO4)2", "space_group": "P2_1/c", "share_of_atoms": 0.5, "formation_energy_eV_per_atom": -2.795, "structure_is_by_analogy": true}], "energy_above_that_mixture_meV_per_atom": -33}, "structure": {"cell": {"a": 4.878, "c": 23.94}, "sites": [["Ra", "3a", 0, 0, 0], ["Co", "6c", 0, 0, 0.1697], ["P", "6c", 0, 0, 0.4281], ["O", "6c", 0, 0, 0.3647], ["O", "18f", 0.0098, 0.3073, 0.5509]], "relaxed_in": "r²SCAN+U (U = 2.3 eV on Co)", "before_relaxation": {"source": "a guess, made by putting other elements into another crystal's structure, with its cell estimated from like compounds, by learned potentials and a fit to DFT's volumes", "space_group": "R-3", "cell": {"a": 4.856, "c": 23.998}, "sites": [["Ra", "3a", 0, 0, 0], ["Co", "6c", 0, 0, 0.1686], ["P", "6c", 0, 0, 0.4259], ["O", "6c", 0, 0, 0.3618], ["O", "18f", 0.0084, 0.3089, 0.5527]]}}, "notes_on_the_results": {"notes": ["Through its 12 O, Ra shares faces with 2 Co, edges with 6 Ra and 6 P, and corners with 6 Co. Through its 6 O, Co shares a face with 1 Ra, edges with 3 Co, and corners with 3 Ra and 6 P. Through its 4 O, P shares edges with 3 Ra, and corners with 6 Co.", "Another structure of this formula, one built by analogy with a form of BaCo₂P₂O₈, in space group P-3, lies 27 meV per atom above the crystal.", "The relaxed crystal is itself among the listed phases, one built by analogy with a form of BaCo₂P₂O₈.", "The magnetic order is undecided, since the lowest states are too close to rank with confidence.", "Occupations of the d shells' natural orbitals, out of 1 for each spin, with U = 2.3 eV on Co: Co, majority 1.00 × 3, 0.99 × 2 and minority 0.99 × 2, 0.11 × 2, 0.05.", "The electrons with a U may settle in several states, and this is the lowest that a search found in this cell.", "The band gap is indirect, from a point near k = (0.33, 0.33, 0) to Γ. Both edges of the gap belong to the minority spin. The least direct gap within one spin lies at a point near k = (0.31, 0.29, 0.17). Here k is in the reciprocal axes of the conventional cell."]}, "run_times": {"relaxation_and_ground_state": ["r²SCAN+U single point, 15 runs: from 14 s (13 atoms, 32 k-points, light settings) to 12 min (13 atoms, 64 k-points, spin-polarised) on 4 vCPUs (Intel Xeon), summing to 22 min.", "r²SCAN+U single point, 3 runs (spin-polarised): from 25 s (13 atoms, 256 k-points) to 64 s (26 atoms, 128 k-points) on 16 vCPUs (Intel Xeon), summing to 2.2 min.", "r²SCAN+U search for the lowest filling of the orbitals, 2 runs (13 atoms, 25 k-points, spin-polarised, light settings): 19 to 71 s each on 4 vCPUs (Intel Xeon).", "r²SCAN+U relaxation (13 atoms, 64 k-points, spin-polarised, 9 steps): 47 s on 16 vCPUs (Intel Xeon).", "r²SCAN+U single point with band energies, 2 runs (13 atoms, 256 k-points, spin-polarised): 33 s (bands at 70 k-points) and 36 s (bands at 45 k-points) on 16 vCPUs (Intel Xeon).", "r²SCAN+U single point with band energies (13 atoms, 32 k-points, bands at 13 k-points, spin-polarised): 35 s on 4 vCPUs (Intel Xeon).", "r²SCAN+U+SOC single point with band energies (13 atoms, 32 k-points, bands at 13 k-points): 35 s on 16 vCPUs (Intel Xeon).", "Together these used 2.8 vCPU-hours."]}}